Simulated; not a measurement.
{"formula": "Sc2Si2O7", "space_group": "Fd-3m", "property": "infrared spectrum", "method": {"name": "r²SCAN, from the harmonic vibrations at Γ and the Born charges", "program": "dft", "known_error": "In our tests of r²SCAN on 200 measured infrared and Raman lines of 41 crystals, half of the frequencies were within 1.6% and nine in ten within 7%, soft ones worst, but no intensity was compared with a measurement."}, "notes": ["By symmetry, the optical modes are A1g + Eg + 4T2g, seen in Raman spectra alone; 7T1u, seen in infrared spectra alone; and 3A2u + 3Eu + 2T1g + 4T2u, seen in neither.", "The remaining notes are on the crystal's structure and ground state.", "The measured crystal that matches it was made under high pressure, and may be only metastable at normal pressure.", "A real form can lie above another if it is made at high pressure or temperature. DFT can also misrank two forms, as r²SCAN puts rutile above anatase, and hcp Co above bcc.", "The gap in r²SCAN is typically 20 to 30% too narrow, by our tests."], "caution": "Some of these results are doubtful; see the notes after them.", "structure": {"origin_choice": 2, "cell": {"a": 9.286}, "sites": [["Sc", "16c", 0, 0, 0], ["Si", "16d", 0.5, 0.5, 0.5], ["O", "8a", 0.125, 0.125, 0.125], ["O", "48f", 0.4261, 0.125, 0.125]], "relaxed_in": "r²SCAN", "starting_structure": "a measured one from the Crystallography Open Database"}, "values": {"infrared_active_lines": 7, "strongest_line_cm-1": null, "as_calculated_for_the_unstable_structure": {"strongest_line_cm-1": 496, "its_intensity_km_per_mol": 4750, "total_intensity_km_per_mol": 11718, "highest_polar_longitudinal_frequency_cm-1": 881, "lines": [{"frequency_cm-1": -27, "symmetry": "T2u", "relative_intensity": null, "raman_active": false, "kinetic_energy": "Sc 99%"}, {"frequency_cm-1": 176, "symmetry": "T1u", "relative_intensity": 49, "raman_active": false, "kinetic_energy": "Sc 61%, O 25%"}, {"frequency_cm-1": 269, "symmetry": "T1u", "relative_intensity": 3, "raman_active": false, "kinetic_energy": "Sc 70%, O 21%"}, {"frequency_cm-1": 409, "symmetry": "T1u", "relative_intensity": 16, "raman_active": false, "kinetic_energy": "O 59%, Si 41%"}, {"frequency_cm-1": 496, "symmetry": "T1u", "relative_intensity": 100, "raman_active": false, "kinetic_energy": "O 68%, Si 19%"}, {"frequency_cm-1": 545, "symmetry": "T1u", "relative_intensity": 5, "raman_active": false, "kinetic_energy": "O 80%"}, {"frequency_cm-1": 634, "symmetry": "T1u", "relative_intensity": 65, "raman_active": false, "kinetic_energy": "Si 68%, O 27%", "motion": "stretches Si–O"}, {"frequency_cm-1": 761, "symmetry": "T1u", "relative_intensity": 9, "raman_active": false, "kinetic_energy": "O 76%, Si 22%", "motion": "stretches Si–O"}, {"frequency_cm-1": 879, "symmetry": "T2g", "relative_intensity": null, "raman_active": true, "kinetic_energy": "O 100%", "motion": "stretches Si–O"}], "all_absorbing_lines_cm-1": [176, 269, 409, 496, 545, 634, 761], "their_relative_intensities": [49, 3, 16, 100, 5, 65, 9]}}, "ground_state": {"method": "r²SCAN", "program": "dft", "energy_above_hull_meV_per_atom": 68, "magnetic_order": "none"}, "notes_on_the_results": {"notes": ["No line or strength counts as a value, since the structure is unstable.", "The Born charges, as means over directions and each element's atoms, are 3.91 for Sc, 3.92 for Si and −2.24 for O. A flat surface's strongest phonon polariton, at which the permittivity is −1, lies at 835 cm⁻¹.", "An imaginary frequency means that in r²SCAN the crystal would distort along that vibration. Moving the atoms along the vibration at 27i cm⁻¹ would lower the space group to I-42d, R32 or Ima2, or further, depending on how its components are combined.", "The lines are at their harmonic, transverse frequencies, and a negative one is imaginary. Stability away from Γ wasn't calculated. Only some are described one by one, mostly the strongest. Intensities are areas, averaged over directions and for a mole of the formula as it's written. A relative one has the largest as 100, and is null where symmetry forbids the line. Only the main shares of the kinetic energy are given. A line with no motion named may still stretch bonds.", "The remaining notes are on the crystal's structure and ground state.", "The crystal lies 68 meV per atom above another structure of this formula, a measured one (COD 1528085) in space group C2/m."]}, "run_times": {"this_property": ["r²SCAN DFPT Γ-point phonons, permittivity and Born charges with their ground state (22 atoms, 4×4×4 k-mesh): 5.1 min on 4 vCPUs (AMD EPYC)."]}}